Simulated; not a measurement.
{"material": "amorphous SiO₂/largely crystalline HfO₂ with an oxide layer of 50% B and 50% Mg", "family": "dipole layers between amorphous silica and largely crystalline hafnia", "design": {"dopant": "Mg", "codopant": "B", "share": 50}, "added_cations_1e14_per_cm2": {"B": 3.63, "Mg": 3.63}, "method": "Learned potentials made this structure. NEP89 quenched the two films, and PET-MAD relaxed them, and then, with every mass set to 25 u, melted the middle of the stack at 5000 K, held it at 3200 K for 4.5 ps, cooled it to 1400 K in 9 ps and then to 100 K, and relaxed it. r²SCAN at 500 eV (PAW, Γ point, dipole correction) then relaxed it for up to 12 steps, towards 0.12 eV/Å. Atoms tagged 0 stayed where the potentials put them, and those tagged 2 moved as one body. The undoped stacks' and crystalline oxides' values were calculated beforehand in the DFT code, with the same PAW files. A threshold shift is the vacuum step of a blank, which is the same stack with a layer of HfO₂, less this stack's.", "check_against_measurements": "This method missed its check: for six elements, differences between mean shifts were 0.32 V off, where 0.25 was allowed and predicting no change gives 0.44. That supports a large change's direction, and not its size. The other quantities are unchecked.", "limits": "There is no silicon channel, gate metal or fixed charge, and the layer was put at the interface by hand. The potentials have no explicit long-range electrostatics. PET-MAD's energies favour large dipoles more than r²SCAN's do, so it probably exaggerates differences between layers. The slab's free faces can set its gap. The melt's height is fixed by an assumed volume for each oxide, which the added thickness mostly repeats.", "note": "This is one small glass. Its step scatters from glass to glass by 0.6 to 1.2 V, depending on the layer, so only the mean of many is a prediction. A state's shares are as the DFT code divides it among the atoms, and another division would give other shares.", "zero_of_the_shifts": "The blank only adds HfO₂ to HfO₂, which should shift nothing, yet its vacuum step lies 0.26 ± 0.05 V from that of the stack with no layer, for an unknown cause. So the zero of these shifts is unsure by about that much, and those from the blank were mostly more negative than the measured ones. This layer's mean shift is negative from the blank and positive from the stack with no layer, so the calculation doesn't show which way it moves a threshold.", "threshold_shift_of_all_cells_V": {"mean": -0.23, "standard_error": 0.079, "cells": 127, "mean_from_the_stack_with_no_layer": 0.039}, "r2SCAN": {"vacuum_step_hafnia_less_silica_eV": -1.798, "slab_gap_eV": 3.366, "highest_filled_state_shares": {"O": 0.95, "Si": 0.04, "Hf": 0.0, "B": 0.0, "Mg": 0.01}, "lowest_empty_state_shares": {"O": 0.4, "Si": 0.0, "Hf": 0.6, "B": 0.0, "Mg": 0.0}, "threshold_shift_V": 0.402, "largest_force_left_eV_per_angstrom": 0.125, "dopants": {"B": {"effective_coordination_number": 2.92, "oxygen_bond_angstrom": 1.37, "share_of_its_oxygens_on_Si": 0.09, "share_of_its_oxygens_on_Hf": 0.55}, "Mg": {"effective_coordination_number": 4.42, "oxygen_bond_angstrom": 2.046, "share_of_its_oxygens_on_Si": 0.57, "share_of_its_oxygens_on_Hf": 0.21}}, "Si_O_Si_bridges": 43, "oxygens_on_one_Si": 10, "O_O_bonds": 0}, "structure_from_the_learned_potentials": {"cell_angstrom": [10.5, 10.5, 28.0], "elements": "O O Si O Si O O O O O Si Si O O O O O O O Si O O Si O O O O O Si O O O O Si O Si O Si O O Si O O O Si O O O Si O Si Si Si Si Si O O O O O O O O O Si Si Si Si O Si O Si O O O Hf O O O O O O O Hf Hf O O O O O Hf Hf O O O O O O Hf Hf O O Hf O Hf O O Hf Hf O Hf Hf O O Hf O Hf O O Hf O O O O O O Hf O Hf O O Hf O O O Hf O Hf Hf O O Hf Hf O B O O Mg B Mg Mg O O O O O O Mg O B O B", "tags": "111011001000011111000100110010101011101010011011010000000011000001111111212212121112222111212211112111111221122112221222212122221122111211222112111111111111111111", "positions_angstrom": [[1.475, 1.677, 13.297], [10.243, 4.762, 9.294], [1.306, 0.715, 9.075], [2.556, 7.418, 8.484], [2.441, 3.868, 15.76], [9.673, 0.846, 12.412], [2.048, 0.667, 7.657], [3.734, 3.728, 5.723], [1.364, 9.67, 9.584], [0.396, 8.59, 7.439], [4.088, 7.032, 8.134], [5.14, 9.681, 6.604], [4.251, 5.845, 7.046], [2.826, 4.536, 14.421], [9.699, 3.161, 13.605], [7.705, 4.232, 12.207], [0.29, 7.312, 9.734], [0.74, 5.593, 11.717], [7.866, 5.01, 7.334], [4.957, 4.532, 6.408], [5.914, 10.472, 7.806], [8.328, 10.395, 8.924], [1.022, 4.642, 8.297], [4.654, 8.32, 7.344], [8.133, 1.774, 10.631], [6.246, 9.102, 9.95], [7.579, 8.41, 7.635], [7.849, 2.363, 8.074], [0.085, 2.178, 12.615], [9.134, 9.117, 5.562], [5.055, 8.442, 11.987], [1.551, 3.405, 7.385], [7.081, 4.359, 9.68], [1.189, 8.236, 8.787], [7.277, 10.083, 12.045], [10.314, 5.945, 10.496], [3.586, 6.58, 12.116], [7.139, 3.821, 8.154], [3.033, 3.389, 11.771], [9.204, 5.132, 5.191], [1.965, 3.228, 10.608], [6.347, 9.361, 5.529], [3.873, 10.435, 5.931], [2.165, 4.4, 9.484], [8.08, 0.962, 12.048], [7.524, 7.031, 5.448], [6.208, 6.123, 11.509], [2.216, 1.654, 10.067], [2.306, 0.413, 6.073], [0.88, 3.298, 15.963], [7.704, 5.474, 5.786], [7.001, 9.549, 8.629], [0.225, 5.644, 5.579], [2.143, 3.384, 5.843], [7.676, 8.526, 6.01], [5.615, 3.677, 7.625], [6.231, 4.824, 5.379], [2.024, 1.841, 5.34], [4.73, 6.817, 9.597], [10.326, 1.423, 8.978], [0.423, 7.21, 5.123], [0.58, 5.734, 7.173], [1.295, 9.807, 5.408], [1.266, 4.502, 5.014], [0.193, 8.676, 5.848], [4.859, 6.933, 11.23], [7.439, 5.241, 10.987], [8.698, 1.436, 9.14], [8.729, 6.177, 10.812], [8.01, 3.359, 13.476], [9.201, 2.716, 17.099], [5.805, 9.774, 11.379], [9.239, 6.85, 21.151], [9.084, 5.289, 17.269], [7.489, 9.603, 22.925], [5.742, 8.314, 22.545], [4.121, 0.21, 19.31], [2.244, 4.33, 20.961], [2.304, 0.206, 17.386], [3.993, 1.92, 22.983], [9.227, 0.197, 17.299], [0.207, 5.806, 14.751], [1.882, 7.514, 14.308], [9.246, 3.072, 22.549], [0.491, 0.486, 21.45], [5.747, 4.322, 20.964], [0.495, 1.92, 22.978], [5.374, 10.218, 16.975], [0.513, 8.224, 19.146], [4.324, 8.867, 15.187], [9.24, 8.315, 22.543], [9.38, 9.257, 18.848], [3.986, 9.604, 22.919], [7.49, 7.163, 22.971], [3.239, 2.51, 16.184], [10.291, 8.089, 15.168], [3.929, 5.469, 19.31], [2.478, 7.972, 17.187], [7.491, 5.731, 21.445], [7.66, 1.544, 17.739], [7.356, 0.219, 19.232], [0.449, 0.246, 19.183], [5.7, 9.247, 18.926], [0.712, 2.834, 18.628], [2.175, 9.215, 18.854], [3.988, 7.165, 22.971], [3.991, 4.36, 22.917], [2.178, 4.158, 18.927], [0.448, 1.311, 17.193], [0.487, 9.606, 22.915], [3.99, 5.734, 21.445], [3.919, 6.654, 17.639], [7.533, 5.426, 19.279], [7.495, 1.918, 22.986], [3.992, 0.486, 21.457], [0.493, 4.361, 22.912], [9.671, 4.376, 15.566], [5.745, 9.573, 20.966], [2.242, 6.853, 21.147], [5.746, 3.069, 22.551], [2.244, 1.601, 21.163], [2.546, 10.178, 13.74], [5.741, 6.847, 21.155], [7.404, 8.143, 18.962], [2.239, 9.576, 20.961], [9.243, 4.326, 20.961], [2.244, 3.072, 22.547], [5.744, 1.597, 21.17], [4.065, 1.393, 17.572], [7.624, 2.939, 19.142], [9.242, 1.601, 21.165], [7.493, 0.484, 21.458], [0.515, 5.305, 19.346], [4.038, 8.095, 19.135], [5.724, 5.436, 17.407], [2.24, 8.317, 22.54], [2.656, 4.964, 17.066], [5.779, 4.012, 18.83], [0.49, 5.736, 21.439], [7.496, 4.359, 22.919], [9.235, 9.576, 20.964], [9.375, 4.109, 18.859], [7.472, 6.665, 17.517], [0.492, 7.165, 22.967], [5.09, 9.02, 16.236], [0.466, 2.964, 11.276], [5.888, 2.383, 17.372], [3.478, 8.245, 13.375], [9.173, 7.721, 15.89], [2.38, 5.19, 12.691], [3.322, 1.423, 12.157], [7.788, 4.008, 14.908], [3.905, 2.94, 18.894], [4.829, 0.499, 11.501], [9.148, 8.024, 17.236], [0.877, 0.435, 15.295], [7.41, 1.884, 13.22], [2.114, 9.119, 15.585], [5.583, 7.924, 17.018], [1.606, 0.552, 14.149], [8.094, 6.989, 15.531], [0.66, 7.097, 14.672]]}, "structure_after_r2SCAN": {"cell_angstrom": [10.5, 10.5, 28.0], "elements": "O O Si O Si O O O O O Si Si O O O O O O O Si O O Si O O O O O Si O O O O Si O Si O Si O O Si O O O Si O O O Si O Si Si Si Si Si O O O O O O O O O Si Si Si Si O Si O Si O O O Hf O O O O O O O Hf Hf O O O O O Hf Hf O O O O O O Hf Hf O O Hf O Hf O O Hf Hf O Hf Hf O O Hf O Hf O O Hf O O O O O O Hf O Hf O O Hf O O O Hf O Hf Hf O O Hf Hf O B O O Mg B Mg Mg O O O O O O Mg O B O B", "tags": "111011001000011111000100110010101011101010011011010000000011000001111111212212121112222111212211112111111221122112221222212122221122111211222112111111111111111111", "positions_angstrom": [[1.646, 1.439, 13.116], [10.264, 4.74, 9.315], [1.317, 0.724, 9.073], [2.556, 7.418, 8.484], [2.608, 3.65, 15.805], [9.78, 0.73, 12.346], [2.048, 0.667, 7.657], [3.734, 3.728, 5.723], [1.363, 9.677, 9.586], [0.396, 8.59, 7.439], [4.088, 7.032, 8.134], [5.14, 9.681, 6.604], [4.251, 5.845, 7.046], [3.125, 4.156, 14.437], [9.851, 3.004, 13.614], [7.817, 4.126, 12.252], [0.31, 7.299, 9.749], [0.873, 5.54, 11.691], [7.866, 5.01, 7.334], [4.957, 4.532, 6.408], [5.914, 10.472, 7.806], [8.332, 10.397, 8.903], [1.022, 4.642, 8.297], [4.654, 8.32, 7.344], [8.162, 1.72, 10.64], [6.29, 9.046, 9.942], [7.579, 8.41, 7.635], [7.849, 2.363, 8.074], [0.214, 2.043, 12.576], [9.134, 9.117, 5.562], [5.174, 8.338, 11.976], [1.551, 3.405, 7.385], [7.15, 4.313, 9.699], [1.189, 8.236, 8.787], [7.386, 9.969, 12.041], [10.384, 5.917, 10.524], [3.688, 6.468, 12.138], [7.139, 3.821, 8.154], [3.088, 3.408, 11.732], [9.204, 5.132, 5.191], [1.993, 3.274, 10.592], [6.347, 9.361, 5.529], [3.873, 10.435, 5.931], [2.196, 4.424, 9.452], [8.178, 0.86, 12.024], [7.524, 7.031, 5.448], [6.268, 6.006, 11.519], [2.259, 1.678, 10.038], [2.306, 0.413, 6.073], [1.008, 3.244, 15.968], [7.704, 5.474, 5.786], [7.001, 9.549, 8.629], [0.225, 5.644, 5.579], [2.143, 3.384, 5.843], [7.676, 8.526, 6.01], [5.615, 3.677, 7.625], [6.231, 4.824, 5.379], [2.024, 1.841, 5.34], [4.757, 6.782, 9.589], [10.337, 1.429, 8.978], [0.423, 7.21, 5.123], [0.58, 5.734, 7.173], [1.295, 9.807, 5.408], [1.266, 4.502, 5.014], [0.193, 8.676, 5.848], [4.93, 6.824, 11.218], [7.528, 5.145, 11.03], [8.707, 1.433, 9.127], [8.807, 6.106, 10.905], [8.154, 3.218, 13.494], [9.433, 2.494, 17.085], [5.906, 9.682, 11.385], [9.569, 6.443, 21.142], [9.5, 5.09, 17.414], [7.819, 9.196, 22.916], [6.072, 7.907, 22.536], [4.426, -0.141, 19.29], [2.574, 3.923, 20.952], [2.559, -0.161, 17.318], [4.323, 1.513, 22.974], [9.641, 0.018, 17.348], [0.632, 5.573, 14.584], [2.231, 7.334, 14.362], [9.576, 2.664, 22.54], [0.821, 0.079, 21.441], [6.077, 3.915, 20.955], [0.825, 1.513, 22.969], [5.685, 9.921, 16.996], [0.721, 7.843, 18.821], [4.64, 8.657, 15.172], [9.57, 7.908, 22.534], [9.661, 9.001, 18.792], [4.316, 9.197, 22.91], [7.82, 6.755, 22.962], [3.171, 2.229, 16.459], [10.675, 7.806, 15.345], [4.27, 5.099, 19.297], [2.868, 7.682, 17.161], [7.821, 5.324, 21.436], [7.957, 1.242, 17.718], [7.694, -0.156, 19.19], [0.818, -0.176, 19.288], [6.036, 8.883, 18.914], [1.025, 2.497, 18.632], [2.414, 8.872, 18.821], [4.318, 6.757, 22.962], [4.321, 3.952, 22.908], [2.525, 3.804, 18.91], [0.78, 1.194, 17.032], [0.817, 9.198, 22.906], [4.32, 5.326, 21.436], [4.263, 6.348, 17.639], [7.819, 5.048, 19.277], [7.825, 1.511, 22.977], [4.322, 0.079, 21.448], [0.823, 3.954, 22.903], [9.809, 4.405, 15.514], [6.075, 9.166, 20.957], [2.572, 6.446, 21.138], [6.076, 2.661, 22.542], [2.574, 1.193, 21.154], [2.751, 9.973, 13.8], [6.071, 6.439, 21.146], [7.706, 7.731, 19.044], [2.569, 9.169, 20.952], [9.573, 3.918, 20.952], [2.574, 2.665, 22.538], [6.074, 1.19, 21.16], [4.329, 1.055, 17.618], [7.918, 2.572, 19.155], [9.572, 1.194, 21.156], [7.823, 0.076, 21.449], [0.87, 4.93, 19.361], [4.38, 7.737, 19.145], [6.058, 5.122, 17.408], [2.57, 7.909, 22.531], [2.944, 4.731, 17.079], [6.085, 3.666, 18.831], [0.82, 5.328, 21.43], [7.826, 3.952, 22.91], [9.565, 9.169, 20.955], [9.727, 3.737, 18.852], [7.787, 6.302, 17.58], [0.822, 6.758, 22.958], [5.404, 8.748, 16.231], [0.521, 2.925, 11.281], [6.142, 2.063, 17.368], [3.709, 8.14, 13.368], [9.477, 7.425, 15.879], [2.457, 5.116, 12.833], [3.458, 1.474, 11.93], [7.952, 3.836, 14.942], [4.233, 2.569, 18.963], [4.952, 0.422, 11.504], [8.983, 8.02, 17.013], [1.052, 0.388, 15.191], [7.542, 1.75, 13.237], [2.488, 8.943, 15.625], [5.911, 7.622, 16.968], [1.808, 0.382, 14.054], [8.722, 6.343, 15.509], [1.027, 6.872, 14.703]]}, "run_times": ["melt and quench of 2 cells with the learned potential PET-MAD, 64 runs (162 atoms): 2,674 to 4,575 s each on 4 vCPUs (AMD EPYC, Intel Xeon).", "r²SCAN relaxation, 128 runs (162 atoms): 99 to 1,332 s each on 16 vCPUs (AMD EPYC, Intel Xeon).", "HSE06 single point, 4 runs (162 atoms): 365 to 832 s each on 16 vCPUs (AMD EPYC, Intel Xeon)."]}